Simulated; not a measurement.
{"formula": "MgAuZn2", "space_group": "I-4m2", "property": "optical response and colour of a metal", "method": {"name": "r²SCAN", "program": "dft", "known_error": "In our tests on 21 metals, its reflectance near 633 nm missed the measured one by 4 percentage points in the median, but by 19 to 28 in copper, TiN and AuAl₂, and in an earlier test by 38 in VN."}, "notes": ["The spectrum is that of independent particles, without local fields or spin–orbit coupling. The free electrons' damping isn't calculated, but taken as 0.1 eV. The transitions between bands are smeared by 0.1 eV, and their lifetimes, which would smooth peaks and dips, are left out.", "A reflectance is a flat surface's at normal incidence, and the colour is that of its mirror reflection in daylight. They and ε are means over polarisations. The film is free-standing and has that mean ε, and the sunlight is AM1.5G. The sphere is far smaller than the wavelength, and a value for a range is a mean over photon energy.", "r²SCAN puts the filled d bands of Au too high, so any transitions from them begin too low, in a true metal by some tenths of an eV.", "The lowest plasmon is taken as the first energy at which ε₁ rises through zero with an ε₂ under 2, or under 5 if that zero is sharp. The strongest peak of energy loss can lie far higher. Over 8 eV ε₁ often grazes zero, so the plasmon can be many eV wide, and another zero could have counted. Its energy hasn't been tested against measurement."], "values": {"unscreened_plasma_energy_of_free_electrons_eV": 7.65, "least_unscreened_plasma_energy_over_polarisations_eV": 6.88, "polarisation_of_plasmon_and_onset": "across c", "lowest_plasmon_eV": 10.83, "interband_onset_eV": null, "reflectance_percent": {"450 nm": 78, "550 nm": 81, "633 nm": 79, "650 nm": 79}, "permittivity_at_633_nm": {"ε1": -27, "ε2": 24}, "interband_ε2": {"0.5 eV": 47, "0.75 eV": 97, "1 eV": 85, "1.25 eV": 45, "1.5 eV": 29, "2 eV": 22, "3 eV": 7.0, "5 eV": 2.5}, "plasmonic_quality_−ε1/ε2_at_633_nm": 1.2, "colour_CIELAB": {"L*": 92, "a*": -2, "b*": 1, "C*": 2}, "sunlight_absorbed_by_an_opaque_piece_percent": 18, "daylight_through_a_10_nm_film_percent": 16, "width_of_hyperbolic_range_eV": 0.0, "absorption_of_a_small_sphere_in_water_um2_per_um3": {"400 to 700 nm": 8.0, "700 to 1350 nm": 1.9}, "mean_interband_ε2_from_800_to_2500_nm": 65}, "structure": {"cell": {"a": 4.091, "c": 7.595}, "sites": [["Mg", "2a", 0, 0, 0], ["Au", "2c", 0, 0.5, 0.25], ["Zn", "2b", 0, 0, 0.5], ["Zn", "2d", 0, 0.5, 0.75]], "relaxed_in": "r²SCAN", "starting_structure": "a calculated one from the Alexandria database"}, "ground_state": {"method": "r²SCAN", "program": "dft", "energy_above_hull_meV_per_atom": 60, "magnetic_order": "none"}, "notes_on_the_results": {"notes": ["The free electrons' plasma energy is 7.65 eV (8.0 across c and 6.9 along c). The plasmon is given for light polarised across c, where the crystal conducts best. With the transitions between bands, the lowest plasmon lies at 10.83 eV, where that polarisation's ε₁ rises through zero and ε₂, with the free electrons' part, is 1.3.", "Up to 8 eV, the mean ε₂ of the transitions between bands has local peaks of 101 at 0.8 eV and 3.0 at 5.7 eV. For light polarised across c, the ε₂ of the transitions between bands is already over 1 at 0.3 eV, the lowest energy that is looked at, so no onset is given. A clear window, in which it stays under 1 just above the plasmon, is looked for only where the plasmon lies under 5 eV.", "At 633 nm, depending on the polarisation, it reflects 77% across c and 83% along c, a contrast of 6 points.", "Between 0.5 and 5 eV, a small sphere of it in water absorbs with its most prominent peak at 4.88 eV, where its cross-section for each volume is 222 μm² per μm³ and ε is −3.5 + 1.8i for the polarisation that absorbs most. The sphere's plasmon needs ε₁ near −3.5 and a small ε₂.", "From 0.61 eV to 0.76 eV, ε₁ is negative for one polarisation and positive for another. But to count as hyperbolic it has to be larger in size than ε₂ in both, and no such range is 0.05 eV wide. Within that stretch it comes nearest at 0.68 eV, where ε is −76 + 93i across c and 7.9 + 123i along c."]}, "run_times": {"this_property": ["r²SCAN single point with independent-particle optics (4 atoms, 972 k-points, 486-point k-mesh for the optics, 48 bands, k·p interpolation between the k-points): 17 s on 4 vCPUs (AMD EPYC)."]}}